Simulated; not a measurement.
{"formula": "Cu2ScCrO4", "space_group": "P-3m1", "property": "lattice thermal conductivity", "of": {"temperature_K": 600}, "method": {"name": "the phonons' Boltzmann equation with three-phonon, four-phonon and isotope scattering but none by spins, and wave-like tunnelling between branches, on forces from r²SCAN+U", "program": "The DFT code, phono3py 4.13 and FourPhonon 1.3, with our own scripts for the force constants", "known_error": "In our test of r²SCAN near 300 K on 44 crystals that are bonded in three dimensions, it lay typically 13% above single crystals' measured values and 50% above polycrystals', and one in ten was off by a factor of 2. None of those was a metal or a magnet, or held hydrogen."}, "notes": ["The conductivity is a mean over directions, for the perfect lattice as it is at 0 K, whether or not that survives to this temperature.", "The force constants were fitted to the forces in 108 randomly displaced supercells, with Born charges found by perturbation theory with PBEsol+U, on the crystal as relaxed in that, with a U of 2.8 eV on Cr.", "The forces are those of the ferromagnetic state that was calculated, at 0 K. Heat that the spins carry is left out, and so is their scattering of phonons. That scattering would lower the lattice's part, above all where the spins are disordered. In our test at 300 K, MnF₂, MnO and MnTe, and NiO and Fe₂O₃ with a U, came out at 0.7 to 1.4 times their measured conductivities, but Cr₂O₃ at 3.4 times.", "The strongest bonds set the cubic forces' share, which says little of a loosely held atom.", "The carriers' medians are weighted by the heat that each mode carries, and that of the free path needn't be the product of the other two. These medians follow whichever modes still carry the heat, so more scattering can raise them.", "Branches are counted from the lowest at each wavevector.", "The phonons' mesh has 1,445 wavevectors, and a listed mode's share of the heat is that of all its equivalent wavevectors together. The modes nearest Γ also stand for the longer waves that the mesh misses, so their shares, and those of the lowest frequencies, depend on the mesh. The four-phonon rates are sampled at random, so the lifetime and share of a mode that is scattered mostly that way can be far off.", "Tunnelling between branches is in the conductivity, and is left out of the shares of the heat and of the medians.", "The crystal is taken as perfectly ordered, and any mixing of its elements on one kind of site, as in a solid solution, would usually lower the conductivity, and greatly if their masses differ widely.", "An element's sites are numbered in the order in which the structure lists them.", "The heat capacity and the diffusivity too are the vibrations' alone.", "Wavevectors q are in the reciprocal axes of the conventional cell.", "The remaining notes are on the crystal's structure and ground state.", "r²SCAN binds monovalent Cu in oxides too weakly against divalent Cu and the metal, by about 0.1 eV for each Cu atom in our test against measurement. So it makes Cu₂O unstable against CuO and Cu, though the real one is stable.", "In our tests on oxides, the gap in r²SCAN with a U missed measured ones by 0.5 eV on average, and was about as often too wide as too narrow.", "r²SCAN+U can choose the wrong magnetic order, or give one to a crystal that really has none."], "caution": "The crystal's structure or ground state is in some doubt; see the notes after the results.", "structure": {"cell": {"a": 3.106, "c": 11.336}, "sites": [["Cu", "2d", "1/3", "2/3", 0.255], ["Sc", "1a", 0, 0, 0], ["Cr", "1b", 0, 0, 0.5], ["O", "2d", "1/3", "2/3", 0.0938], ["O", "2d", "1/3", "2/3", 0.4162]], "relaxed_in": "r²SCAN+U (U = 1 eV on Cr)", "starting_structure": "a calculated one from the Open Quantum Materials Database"}, "values": {"conductivity_W_per_m_K": 14, "conductivity_by_axis_W_per_m_K": {"a": 12, "b": 12, "c": 18}, "isotopically_pure_conductivity_W_per_m_K": 14, "conductivity_in_100_nm_grains_W_per_m_K": 9.2, "conductivity_by_axis_within_one_100_nm_grain_W_per_m_K": {"a": 8.3, "b": 8.3, "c": 11}, "frequency_below_which_heat_is_carried_in_100_nm_grains_cm-1": {"50%": 133, "90%": 311}, "percent_of_heat_by_the_lowest_three_branches_in_100_nm_grains": 25, "lattice_thermal_diffusivity_mm2_per_s": 4.3, "isochoric_heat_capacity_MJ_per_m3_K": 3.24, "heat_carriers": {"median_free_path_nm": 31, "median_speed_km_per_s": 3.9, "median_lifetime_ps": 7.1, "percent_of_heat_capacity_that_carries_half_the_heat": 1.3}, "frequency_below_which_heat_is_carried_cm-1": {"50%": 98, "90%": 272}, "percent_of_heat_by_frequency_cm-1": {"0 to 50": 22, "50 to 100": 29, "100 to 150": 16, "150 to 200": 13, "200 to 250": 9, "250 to 300": 4, "300 to 350": 3, "over 350": 5}, "percent_of_heat_by_branch": {"1": 19, "2": 15, "3": 6, "4": 6, "5": 16, "6": 7, "7 to 24": 30}, "modes_that_carry_the_most_heat": [{"branch": 1, "at": "q = (1/17, 0, 0)", "equivalent_wavevectors": 6, "frequency_cm-1": 16, "speed_km_per_s": 2.2, "lifetime_ps": 220, "percent_of_heat": 2.9}, {"branch": 2, "at": "q = (1/17, 0, 0)", "equivalent_wavevectors": 6, "frequency_cm-1": 29, "speed_km_per_s": 3.8, "lifetime_ps": 61, "percent_of_heat": 2.3}, {"branch": 2, "at": "q = (0, 1/17, 1/5)", "equivalent_wavevectors": 6, "frequency_cm-1": 41, "speed_km_per_s": 4.1, "lifetime_ps": 62, "percent_of_heat": 2.2}, {"branch": 2, "at": "q = (1/17, 0, 1/5)", "equivalent_wavevectors": 6, "frequency_cm-1": 41, "speed_km_per_s": 4.1, "lifetime_ps": 60, "percent_of_heat": 2.1}, {"branch": 4, "at": "q = (1/17, 0, 1/5)", "equivalent_wavevectors": 6, "frequency_cm-1": 63, "speed_km_per_s": 7.2, "lifetime_ps": 19, "percent_of_heat": 2.1}, {"branch": 3, "at": "q = (0, 1/17, 1/5)", "equivalent_wavevectors": 6, "frequency_cm-1": 63, "speed_km_per_s": 7.2, "lifetime_ps": 16, "percent_of_heat": 1.7}, {"branch": 5, "at": "q = (0, 0, 1/5)", "equivalent_wavevectors": 2, "frequency_cm-1": 55, "speed_km_per_s": 9.2, "lifetime_ps": 28, "percent_of_heat": 1.7}, {"branch": 1, "at": "q = (0, 1/17, 1/5)", "equivalent_wavevectors": 6, "frequency_cm-1": 32, "speed_km_per_s": 3.6, "lifetime_ps": 60, "percent_of_heat": 1.7}], "heat_capacity_weighted_anharmonic_linewidth_percent_of_frequency": 2.8, "that_linewidth_without_four_phonon_scattering_percent": 1.6, "cubic_forces_at_classical_thermal_displacements_percent_of_harmonic": 24, "four_phonon_percent_of_heat_carrying_phonons_scattering": 20, "tunnelling_percent_of_conductivity": 3}, "ground_state": {"method": "r²SCAN+U", "program": "dft", "energy_above_hull_meV_per_atom": 32, "magnetic_order": "ferromagnetic", "kind_of_order_is_decided_in_this_method": false}, "notes_on_the_results": {"notes": ["The conductivity would be 38% higher without four-phonon scattering, and unchanged in the relaxation-time approximation.", "Our own correction for the longest sound waves, which phono3py's mesh samples poorly, gives 9% of the conductivity.", "The grains' walls are taken to scatter every phonon. The conductivity in grains includes 0.46 W/(m K) of tunnelling, which was calculated again with the walls' scattering added to the modes' widths. The values by axis within one grain include tunnelling.", "Tunnelling isn't calculated again for the mean values without four-phonon scattering and with one isotope of each element, but is held at 0.45 W/(m K).", "By the fitted force constants, the lowest optical mode at Γ is 57 cm⁻¹, moving the atoms mostly perpendicular to c, with 37% of its kinetic energy on O (21% on O1 and 17% on O2), 32% on Sc and 31% on Cr; and the lowest mode of the waves that double the cell, at A, is 33 cm⁻¹, moving the atoms mostly perpendicular to c, with 42% of its kinetic energy on Cr, 32% on Cu and 25% on O (25% on O2). Under 40 cm⁻¹ the fit can be off by tens of cm⁻¹, and can hide a weak instability. A mode can be low because its atoms are heavy, so these shares needn't show which atom is held most loosely.", "A separate calculation of its harmonic spectrum, by frozen waves, found no imaginary mode at its own wavevectors.", "The remaining notes are on the crystal's structure and ground state.", "The magnetic order is undecided, since the lowest states are too close to rank with confidence.", "The gap depends on the order: in r²SCAN+U and on the same k-points, another state, with opposed spins and no net moment, has a gap that is 0.06 eV wider."]}, "run_times": {"this_property": ["Drawing of randomly displaced supercells: 1 s on 4 vCPUs (Intel Xeon).", "r²SCAN+U single point, 104 runs (spin-polarised): from 7 s (24 atoms, 24 k-points) to 59 s (40 atoms, 24 k-points) on 16 vCPUs, summing to 30 min.", "r²SCAN+U single point, 8 runs (24 atoms, 18 k-points, spin-polarised): 24 to 32 s each on 4 vCPUs (Intel Xeon), summing to 3.7 min.", "PBEsol+U single point, 2 runs (8 atoms, spin-polarised): 6 s (144 k-points) and 9 s (576 k-points) on 4 vCPUs (Intel Xeon).", "PBEsol+U relaxation (8 atoms, 144 k-points, spin-polarised, 5 steps): 8 s on 4 vCPUs (Intel Xeon).", "PBEsol+U single point with band energies, 3 runs (8 atoms, 576 k-points, spin-polarised): from 13 s (bands at 97 k-points) to 14 s (bands at 105 k-points) on 4 vCPUs (Intel Xeon), summing to 40 s.", "PBEsol+U DFPT permittivity and Born charges with their ground state (8 atoms, 225 k-points, further k-points of its own for the field's response, spin-polarised): 17 s on 16 vCPUs (Intel Xeon).", "phono3py and FourPhonon, phonon Boltzmann transport with three-phonon scattering and randomly sampled four-phonon processes, after a fit of force constants to given forces (8 atoms, 1,445 three-phonon q-points): 5.0 min on 16 vCPUs (AMD EPYC).", "Together these used 9.8 vCPU-hours."]}}